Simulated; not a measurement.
{"formula": "AlAsO4", "space_group": "P3_121", "property": "point defect", "of": {"defect": "O vacancy", "site": ["O", "6c", 0.1087, 0.7019, 0.2809]}, "method": {"name": "DD-RSH-CAM supercell at one k-point, with the atoms held where r²SCAN left them after a search in PBEsol, and corrected for its size", "program": "VASP 6.6.1, with our DFT code for the band gap and the permittivities, and pydefect 0.10.1 for the correction", "known_error": "Seven anion vacancies' levels were 0.2 eV from measured ones on average."}, "notes": ["Only the nearest neighbours are listed, so longer bonds may be left out.", "In our tests on nine oxides of Zn, Cd or main-group metals, DD-RSH-CAM's gap was always wider than the measured one, by 0.7 eV on average. So this gap may be too wide, and levels may lie nearer one edge or both than is given.", "The remaining notes are on the crystal's structure and ground state.", "The gap in r²SCAN is typically 20 to 30% too narrow, by our tests."], "caution": "Some of these results are doubtful; see the notes after them.", "structure": {"cell": {"a": 5.035, "c": 11.265}, "sites": [["Al", "3a", 0.4576, 0, "1/3"], ["As", "3b", 0.4557, 0, "5/6"], ["O", "6c", 0.1087, 0.7019, 0.2809], ["O", "6c", 0.1178, 0.7138, 0.7866]], "relaxed_in": "r²SCAN", "starting_structure": "a measured one from the Crystallography Open Database"}, "values": {"host_band_gap_eV": 9.28, "stable_charges": [2, 0], "further_charges_may_be_stable": true, "transition_levels": [{"charges": "+2/0", "above_valence_band_eV": 4.17, "below_conduction_band_eV": 5.11}]}, "ground_state": {"method": "r²SCAN", "program": "our DFT code", "energy_above_hull_meV_per_atom": 0, "magnetic_order": "none"}, "notes_on_the_results": {"notes": ["Charges from +2 to 0 were calculated, in a supercell of 72 atoms whose images lie 10.1 Å apart. There, at one k-point, VASP relaxed nine defect structures with PBEsol, and then, with r²SCAN, the best at each charge that the defect held. A relaxation stops, often at its first step in the second functional, once it is predicted to gain under 4 meV more in the first or 8 meV in the second, and that gain is counted. One that runs out of steps may have up to 50 meV left. The size correction (after Kumagai and Oba) uses a static permittivity of 4.9 to 5.0 by axis. Of two sites it is on the one that is lowest at a charge of +2, by 0.23 eV in PBEsol. Its other charges were started only there, and on another site its levels may differ.", "VASP then ran DD-RSH-CAM on three of the defect's structures and on the perfect cell, with the atoms held. Those are the states that were stable in r²SCAN or might become so, and the hybrid hasn't tested any other charge. The valence-band top is the perfect cell's highest level, moved by r²SCAN's step from its k-point to the true top, and the gap of 9.3 eV is DD-RSH-CAM's by our DFT code. DD-RSH-CAM's share of exact exchange falls from 100% at short range to 39% at long range, which is the inverse of the crystal's electronic permittivity, and is half way between at 0.4 Å.", "As the Fermi level rises through the gap, the defect's charge goes from +2 to 0. (+2/0) lies 4.17 eV above the valence-band top and 5.11 eV below the conduction-band bottom. It takes more than one electron at once (negative U), and there the charge +1 lies 0.58 eV higher. No negative state was found to be stable in the gap.", "Counting from the valence-band top, the study from r²SCAN's energies, in HSE06's gap of 6.3 eV, has (+2/0) at 2.26 eV. That puts (+2/0) 4.03 eV below HSE06's conduction-band bottom.", "At a charge of +2, one As atom nearby moves 1.4 Å away from the site, and then has 4 O at 1.65 to 1.91 Å. At a charge of 0, its nearest As (at first 1.68 Å away) moves about 0.4 Å inwards, and its nearest Al (at first 1.75 Å away) moves about 0.05 Å inwards.", "At a charge of 0, DD-RSH-CAM leaves a force of 1.9 eV/Å, net of any in the perfect cell, on an atom, so that state might gain up to some tenths of an eV by relaxing.", "No run was made at a negative charge, since the search stops where PBEsol shows no level of the defect's own for more electrons, so such a state isn't ruled out."]}, "run_times": {"this_property": ["Our DFT code, r²SCAN DFPT permittivity and Born charges with their ground state (18 atoms, 50 k-points, 72-point k-mesh for the field's response in a reduced basis): 1.9 min on 16 vCPUs (AMD EPYC).", "Our DFT code, RPA@r²SCAN dielectric matrix at one q-point with its ground state (18 atoms, 4 k-points, 1,032 empty bands, 150 eV screening cutoff): 24 s on 16 vCPUs (AMD EPYC).", "Our DFT code, DD-RSH-CAM single point (18 atoms, 36 k-points): 32 s on 16 vCPUs (Intel Xeon).", "Our DFT code, DD-RSH-CAM's screened stand-in single point with band energies (18 atoms, 36 k-points, bands at 1 k-point): 43 s on 16 vCPUs (AMD EPYC).", "Our DFT code, r²SCAN single point (18 atoms, 50 k-points): 6 s on 4 vCPUs (Intel Xeon).", "Our DFT code, HSE06 single point with band energies (18 atoms, 36 k-points, bands at 1 k-point): 31 s on 16 vCPUs (Intel Xeon).", "Our DFT code, r²SCAN single point with band energies (18 atoms, 72 k-points, bands at 4 k-points): 9 s on 4 vCPUs (Intel Xeon).", "Our DFT code, r²SCAN DFPT Γ-point phonons, permittivity and Born charges with their ground state (18 atoms, 50 k-points, 72-point k-mesh for the field's response in a reduced basis): 7.9 min on 16 vCPUs (Intel Xeon).", "pydefect, finite-size charge corrections, 9 runs: 2 to 4 s each on 4 vCPUs, summing to 23 s.", "Its runs, timed or not, include those on the perfect crystal, and the semilocal search for the defect's structures."]}}